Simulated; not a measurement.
{"material": "amorphous SiO₂/largely crystalline HfO₂ with an oxide layer of 50% Gd and 50% P", "family": "dipole layers between amorphous silica and largely crystalline hafnia", "design": {"dopant": "P", "codopant": "Gd", "share": 50}, "added_cations_1e14_per_cm2": {"Gd": 3.63, "P": 3.63}, "method": "Learned potentials made this structure. NEP89 quenched the two films, and PET-MAD relaxed them, and then, with every mass set to 25 u, melted the middle of the stack at 5000 K, held it at 3200 K for 4.5 ps, cooled it to 1400 K in 9 ps and then to 100 K, and relaxed it. r²SCAN in VASP at 420 eV (PAW, Γ point, dipole correction) then relaxed it for up to 12 steps, towards 0.12 eV/Å. Atoms tagged 0 stayed where the potentials put them, and those tagged 2 moved as one body. A threshold shift is the vacuum step of a blank, which is the same stack with a layer of HfO₂, less this stack's. The learned potential is poor for open 4f shells, so it melted Y in place of Gd, and only the DFT relaxation tells the two apart. There Gd is trivalent, with its 4f electrons held in the core, so their levels are left out of the gap. In trials with P alone, no chain of bonds joined the silica to the hafnia in 3 of 16 cells. The shift of such a cell is that of two separate faces with the oxide between them, and not of a bonded gate stack. Our DFT code has no PAW file of Eu, Gd or Yb with 4f in the core, so VASP calculated these cells. The undoped ones are our DFT code's.", "check_against_measurements": "This method missed its check: for six elements, differences between mean shifts were 0.32 V off, where 0.25 was allowed and predicting no change gives 0.44. That supports a large change's direction, and not its size. The other quantities are unchecked. Measured with Gd alone, in other stacks: about −0.35 V from a cap of unknown dose, though +0.11 V without the gate's silicon overlayer (Caraveo-Frescas et al., Applied Physics Letters, 2012). No measured shift was compared for P.", "limits": "There is no silicon channel, gate metal or fixed charge, and the layer was put at the interface by hand. The potentials have no explicit long-range electrostatics. PET-MAD's energies favour large dipoles more than r²SCAN's do, so it probably exaggerates differences between layers. The slab's free faces can set its gap. The melt's height is fixed by an assumed volume for each oxide, which the added thickness mostly repeats.", "note": "This is one small glass. Its step scatters from glass to glass by 0.6 to 1.2 V, depending on the layer, so only the mean of many is a prediction. A state's shares are of its weight inside VASP's PAW spheres, and another division would give other shares.", "zero_of_the_shifts": "The blank only adds HfO₂ to HfO₂, which should shift nothing, yet its vacuum step lies 0.26 ± 0.05 V from that of the stack with no layer, for an unknown cause. So the zero of these shifts is unsure by about that much, and those from the blank were mostly more negative than the measured ones.", "threshold_shift_of_all_cells_V": {"mean": -0.364, "standard_error": 0.089, "cells": 127, "mean_from_the_stack_with_no_layer": -0.092}, "r2SCAN": {"vacuum_step_hafnia_less_silica_eV": -0.926, "slab_gap_eV": 4.096, "highest_filled_state_shares": {"O": 0.95, "Si": 0.0, "Hf": 0.01, "Gd": 0.04, "P": 0.0}, "lowest_empty_state_shares": {"O": 0.15, "Si": 0.0, "Hf": 0.85, "Gd": 0.0, "P": 0.0}, "threshold_shift_V": -0.928, "largest_force_left_eV_per_angstrom": 0.156, "dopants": {"Gd": {"effective_coordination_number": 5.52, "oxygen_bond_angstrom": 2.275, "share_of_its_oxygens_on_Si": 0.24, "share_of_its_oxygens_on_Hf": 0.57}, "P": {"effective_coordination_number": 3.92, "oxygen_bond_angstrom": 1.533, "share_of_its_oxygens_on_Si": 0.25, "share_of_its_oxygens_on_Hf": 0.44}}, "Si_O_Si_bridges": 42, "oxygens_on_one_Si": 12, "O_O_bonds": 0}, "structure_from_the_learned_potentials": {"cell_angstrom": [10.5, 10.5, 30.0], "elements": "O O O O O O O O O O Si O O Si O Si O Si Si Si O O Si O Si Si O O O O O O O O O Si Si Si Si O O O O Si Si Si Si O O O O O O Si O Si Si Si O Si Si O O O Si O O O O O O O Hf O O Hf O O O Hf Hf O Hf O Hf Hf Hf Hf O Hf O O Hf O O O Hf Hf Hf O O O O O O O O O O O O Hf Hf O Hf Hf O O O Hf O O Hf O O O O O Hf O O O O O O Hf O O Hf O O O O Hf O Gd O Gd O O P Gd O O O O O O Gd O O O O P P P O O", "tags": "000000101001100110010111001110000001011111110011010100101011101010111111111211222211112211212122112222211112221211221211111121212122122122112222111111111111111111111111", "positions_angstrom": [[5.554, 1.892, 6.388], [6.562, 4.452, 5.88], [10.26, 9.547, 7.826], [0.335, 1.472, 8.944], [4.855, 10.169, 7.753], [3.696, 0.195, 5.412], [1.974, 3.053, 11.994], [0.95, 10.071, 5.499], [0.91, 8.639, 12.473], [6.982, 8.707, 7.854], [5.445, 3.518, 6.682], [4.958, 7.036, 14.896], [4.458, 3.338, 11.234], [2.313, 3.588, 6.316], [0.058, 5.784, 8.091], [3.464, 7.115, 9.636], [2.277, 7.416, 14.712], [0.138, 5.9, 6.477], [1.889, 1.726, 8.548], [5.587, 6.774, 13.489], [4.656, 7.613, 8.658], [2.319, 6.542, 8.663], [3.224, 0.662, 13.993], [8.173, 3.887, 9.772], [2.177, 0.62, 5.872], [10.296, 10.442, 9.154], [8.221, 2.463, 16.458], [0.908, 9.901, 10.171], [8.073, 2.091, 11.702], [8.821, 9.131, 5.795], [3.919, 3.954, 6.225], [5.776, 3.847, 8.272], [0.394, 7.495, 6.127], [2.238, 0.575, 7.481], [6.264, 9.827, 5.612], [6.602, 8.682, 11.519], [7.304, 8.705, 6.24], [3.221, 2.25, 11.362], [0.915, 6.134, 9.374], [1.486, 5.329, 13.133], [8.898, 0.103, 10.008], [6.099, 5.325, 10.307], [2.849, 8.274, 10.588], [1.996, 5.83, 14.607], [7.601, 5.665, 6.322], [6.919, 4.729, 9.076], [8.54, 0.485, 11.552], [5.467, 8.065, 12.482], [7.612, 5.646, 7.945], [3.03, 4.871, 15.323], [9.173, 5.46, 5.876], [9.685, 0.374, 12.686], [2.057, 3.175, 7.864], [10.387, 9.056, 6.283], [0.358, 7.398, 10.199], [5.102, 0.3, 6.268], [4.831, 4.913, 11.245], [5.566, 8.991, 8.618], [3.701, 5.858, 10.623], [1.267, 8.539, 10.944], [8.548, 3.62, 11.32], [7.103, 7.134, 5.786], [5.08, 5.428, 12.757], [1.957, 2.213, 5.45], [1.015, 4.335, 11.947], [1.336, 4.87, 5.966], [5.947, 9.241, 10.159], [10.011, 3.642, 12.053], [3.506, 1.034, 12.399], [1.011, 4.932, 10.447], [2.855, 1.708, 9.867], [7.377, 9.979, 12.085], [1.209, 2.856, 19.196], [8.405, 2.036, 20.948], [2.833, 9.344, 20.05], [1.394, 7.393, 23.056], [8.04, 5.302, 19.424], [8.42, 7.162, 21.02], [8.394, 6.027, 24.531], [10.144, 4.728, 24.16], [4.896, 2.144, 23.058], [4.896, 6.024, 24.528], [1.471, 8.217, 19.016], [8.192, 9.989, 20.276], [6.701, 0.811, 20.394], [0.139, 9.525, 14.084], [6.642, 9.977, 24.158], [6.647, 4.731, 24.158], [10.377, 6.928, 18.441], [3.371, 0.818, 20.288], [6.643, 8.504, 22.766], [7.139, 1.551, 18.672], [1.393, 2.142, 23.06], [1.216, 7.066, 20.768], [1.393, 8.833, 24.581], [8.392, 0.775, 24.535], [3.747, 8.426, 15.604], [9.864, 0.498, 20.452], [10.142, 9.978, 24.158], [3.145, 3.254, 22.774], [10.144, 3.254, 22.772], [8.391, 8.834, 24.578], [4.898, 3.584, 24.585], [0.199, 9.66, 19.205], [5.127, 10.222, 19.6], [4.88, 7.383, 20.894], [5.217, 4.811, 20.234], [4.891, 0.775, 24.53], [10.144, 8.504, 22.768], [3.144, 8.505, 22.768], [2.928, 1.839, 18.599], [8.394, 7.392, 23.053], [9.928, 6.009, 20.333], [10.099, 8.159, 15.494], [4.893, 7.393, 23.054], [3.145, 4.728, 24.16], [1.371, 1.57, 20.813], [1.395, 6.023, 24.529], [6.365, 7.44, 18.86], [6.633, 6.165, 20.489], [1.726, 0.088, 14.317], [10.235, 4.127, 19.814], [9.408, 6.863, 16.692], [2.345, 4.154, 20.09], [8.395, 3.585, 24.585], [3.452, 1.926, 14.922], [10.141, 5.975, 22.573], [7.299, 6.506, 16.658], [8.394, 2.142, 23.06], [4.917, 1.878, 20.979], [1.394, 3.582, 24.588], [3.137, 0.726, 22.574], [9.564, 0.311, 15.332], [3.144, 5.977, 22.574], [10.14, 0.726, 22.575], [4.434, 8.453, 19.019], [4.894, 8.832, 24.582], [6.641, 0.726, 22.574], [3.458, 5.631, 20.514], [2.93, 8.768, 17.468], [1.391, 0.774, 24.532], [6.646, 5.976, 22.571], [6.647, 3.255, 22.771], [3.143, 9.98, 24.159], [6.949, 2.416, 14.386], [9.103, 2.038, 14.191], [5.511, 8.475, 16.993], [8.548, 0.318, 17.287], [5.745, 3.048, 16.569], [0.114, 3.343, 15.049], [8.2, 6.381, 12.527], [3.57, 3.155, 16.519], [4.16, 9.914, 14.457], [9.596, 6.567, 12.904], [7.222, 6.613, 13.722], [8.086, 8.598, 17.413], [9.468, 4.684, 16.967], [6.61, 0.636, 16.165], [8.375, 3.306, 18.709], [9.98, 1.668, 18.711], [7.847, 4.89, 12.118], [1.292, 3.697, 17.217], [7.689, 7.392, 11.399], [0.246, 4.246, 16.233], [6.756, 2.131, 15.883], [6.808, 7.74, 17.398], [0.635, 5.688, 15.688], [3.18, 6.789, 18.934]]}, "structure_after_r2SCAN": {"cell_angstrom": [10.5, 10.5, 30.0], "elements": "O O O O O O O O O O Si O O Si O Si O Si Si Si O O Si O Si Si O O O O O O O O O Si Si Si Si O O O O Si Si Si Si O O O O O O Si O Si Si Si O Si Si O O O Si O O O O O O O Hf O O Hf O O O Hf Hf O Hf O Hf Hf Hf Hf O Hf O O Hf O O O Hf Hf Hf O O O O O O O O O O O O Hf Hf O Hf Hf O O O Hf O O Hf O O O O O Hf O O O O O O Hf O O Hf O O O O Hf O Gd O Gd O O P Gd O O O O O O Gd O O O O P P P O O", "tags": "000000101001100110010111001110000001011111110011010100101011101010111111111211222211112211212122112222211112221211221211111121212122122122112222111111111111111111111111", "positions_angstrom": [[5.554, 1.892, 6.388], [6.562, 4.452, 5.88], [10.26, 9.547, 7.826], [0.335, 1.472, 8.944], [4.855, 10.169, 7.753], [3.696, 0.195, 5.412], [2.01, 3.069, 11.974], [0.95, 10.071, 5.499], [0.898, 8.703, 12.464], [6.982, 8.707, 7.854], [5.445, 3.518, 6.682], [5.025, 7.103, 14.9], [4.489, 3.378, 11.185], [2.313, 3.588, 6.316], [0.058, 5.784, 8.091], [3.468, 7.126, 9.64], [2.413, 7.573, 14.524], [0.138, 5.9, 6.477], [1.889, 1.726, 8.548], [5.642, 6.776, 13.497], [4.656, 7.613, 8.658], [2.336, 6.548, 8.65], [3.418, 0.743, 13.907], [8.18, 3.884, 9.736], [2.177, 0.62, 5.872], [10.296, 10.442, 9.154], [8.321, 2.723, 16.286], [0.922, 9.896, 10.145], [8.104, 2.108, 11.646], [8.821, 9.131, 5.795], [3.919, 3.954, 6.225], [5.776, 3.847, 8.272], [0.394, 7.495, 6.127], [2.238, 0.575, 7.481], [6.264, 9.827, 5.612], [6.648, 8.687, 11.509], [7.304, 8.705, 6.24], [3.264, 2.29, 11.314], [0.935, 6.132, 9.356], [1.569, 5.442, 12.977], [8.899, 0.087, 9.999], [6.117, 5.362, 10.298], [2.858, 8.288, 10.588], [2.081, 6.0, 14.428], [7.601, 5.665, 6.322], [6.919, 4.729, 9.076], [8.56, 0.504, 11.537], [5.518, 8.044, 12.458], [7.612, 5.646, 7.945], [3.083, 5.016, 15.151], [9.173, 5.46, 5.876], [9.742, 0.442, 12.636], [2.057, 3.175, 7.864], [10.387, 9.056, 6.283], [0.394, 7.377, 10.217], [5.102, 0.3, 6.268], [4.858, 4.947, 11.248], [5.566, 8.991, 8.618], [3.719, 5.884, 10.635], [1.278, 8.549, 10.945], [8.574, 3.635, 11.28], [7.103, 7.134, 5.786], [5.117, 5.434, 12.767], [1.957, 2.213, 5.45], [1.061, 4.36, 11.89], [1.336, 4.87, 5.966], [5.979, 9.242, 10.152], [10.045, 3.67, 12.008], [3.615, 1.075, 12.308], [1.039, 4.886, 10.367], [2.874, 1.724, 9.84], [7.415, 9.99, 12.087], [1.33, 3.249, 19.061], [8.524, 2.383, 20.783], [2.968, 9.712, 19.84], [1.517, 7.771, 22.86], [8.208, 5.77, 19.224], [8.551, 7.582, 20.844], [8.517, 6.406, 24.336], [10.267, 5.106, 23.965], [5.02, 2.522, 22.863], [5.02, 6.403, 24.332], [1.611, 8.584, 18.814], [8.302, 10.49, 19.733], [6.783, 1.248, 20.193], [0.26, 9.72, 14.04], [6.765, 10.355, 23.962], [6.77, 5.11, 23.963], [10.523, 7.291, 18.257], [3.479, 1.169, 20.13], [6.766, 8.882, 22.57], [7.098, 2.086, 18.522], [1.516, 2.52, 22.864], [1.347, 7.464, 20.585], [1.516, 9.211, 24.385], [8.515, 1.153, 24.34], [3.844, 8.596, 15.453], [9.99, 0.886, 20.264], [10.265, 10.357, 23.963], [3.268, 3.632, 22.579], [10.267, 3.632, 22.577], [8.514, 9.212, 24.382], [5.021, 3.962, 24.39], [0.367, 10.037, 19.077], [5.246, 10.598, 19.446], [5.018, 7.768, 20.715], [5.377, 5.225, 20.04], [5.014, 1.153, 24.335], [10.267, 8.882, 22.573], [3.267, 8.883, 22.573], [3.008, 2.164, 18.466], [8.517, 7.77, 22.858], [10.067, 6.421, 20.161], [10.18, 8.333, 15.34], [5.016, 7.771, 22.858], [3.268, 5.106, 23.965], [1.482, 1.976, 20.666], [1.518, 6.402, 24.333], [6.474, 7.823, 18.69], [6.772, 6.58, 20.304], [1.946, 0.121, 14.273], [10.385, 4.543, 19.671], [9.482, 7.108, 16.574], [2.519, 4.556, 19.838], [8.518, 3.963, 24.39], [3.634, 2.028, 14.811], [10.264, 6.354, 22.378], [7.36, 6.748, 16.539], [8.517, 2.52, 22.865], [5.01, 2.259, 20.802], [1.516, 3.96, 24.393], [3.26, 1.104, 22.378], [9.746, 0.526, 15.298], [3.267, 6.355, 22.379], [10.263, 1.104, 22.38], [4.563, 8.841, 18.831], [5.017, 9.211, 24.386], [6.764, 1.105, 22.379], [3.614, 6.017, 20.332], [3.027, 9.089, 17.269], [1.514, 1.152, 24.337], [6.769, 6.354, 22.375], [6.77, 3.633, 22.576], [3.266, 10.358, 23.963], [7.036, 2.551, 14.234], [9.212, 2.222, 14.088], [5.607, 8.757, 16.795], [8.634, 0.605, 17.274], [5.869, 3.377, 16.336], [0.23, 3.573, 14.915], [8.248, 6.376, 12.5], [3.678, 3.338, 16.389], [4.41, 10.021, 14.31], [9.647, 6.514, 12.86], [7.282, 6.607, 13.697], [8.184, 8.85, 17.183], [9.554, 4.963, 16.774], [6.681, 0.92, 16.13], [8.478, 3.719, 18.534], [10.099, 2.058, 18.583], [7.87, 4.899, 12.073], [1.351, 3.986, 17.085], [7.752, 7.408, 11.39], [0.343, 4.51, 16.064], [6.849, 2.384, 15.742], [6.893, 8.023, 17.21], [0.73, 5.93, 15.513], [3.33, 7.18, 18.774]]}, "run_times": ["melt and quench of 2 cells with the learned potential PET-MAD, 64 runs (168 atoms): 2,026 to 5,715 s each on 4 vCPUs (AMD EPYC, Intel Xeon).", "r²SCAN relaxation in VASP, 127 runs (168 atoms): 1,042 to 12,945 s each on 16 vCPUs (AMD EPYC, Intel Xeon).", "HSE06 single point in VASP, 4 runs (168 atoms): 2,112 to 3,821 s each on 16 vCPUs (AMD EPYC)."]}